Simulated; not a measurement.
{"material": "amorphous SiO₂/largely crystalline HfO₂ with an oxide layer of 75% Po and 25% Lu", "family": "dipole layers between amorphous silica and largely crystalline hafnia", "design": {"dopant": "Lu", "codopant": "Po", "share": 75}, "added_cations_1e14_per_cm2": {"Lu": 1.81, "Po": 5.44}, "method": "Learned potentials made this structure. NEP89 quenched the two films, and PET-MAD relaxed them, and then, with every mass set to 25 u, melted the middle of the stack at 5000 K, held it at 3200 K for 4.5 ps, cooled it to 1400 K in 9 ps and then to 100 K, and relaxed it. r²SCAN at 500 eV (PAW, Γ point, dipole correction) then relaxed it for up to 12 steps, towards 0.12 eV/Å. Atoms tagged 0 stayed where the potentials put them, and those tagged 2 moved as one body. The undoped stacks' and crystalline oxides' values were calculated beforehand in the DFT code, with the same PAW files. A threshold shift is the vacuum step of a blank, which is the same stack with a layer of HfO₂, less this stack's.", "check_against_measurements": "This method missed its check: for six elements, differences between mean shifts were 0.32 V off, where 0.25 was allowed and predicting no change gives 0.44. That supports a large change's direction, and not its size. The other quantities are unchecked. No measured shift was compared for Lu. No measured shift was compared for Po.", "limits": "There is no silicon channel, gate metal or fixed charge, and the layer was put at the interface by hand. The potentials have no explicit long-range electrostatics. PET-MAD's energies favour large dipoles more than r²SCAN's do, so it probably exaggerates differences between layers. The slab's free faces can set its gap. The melt's height is fixed by an assumed volume for each oxide, which the added thickness mostly repeats.", "note": "This is one small glass. Its step scatters from glass to glass by 0.6 to 1.2 V, depending on the layer, so only the mean of many is a prediction. A state's shares are as the DFT code divides it among the atoms, and another division would give other shares.", "zero_of_the_shifts": "The blank only adds HfO₂ to HfO₂, which should shift nothing, yet its vacuum step lies 0.26 ± 0.05 V from that of the stack with no layer, for an unknown cause. So the zero of these shifts is unsure by about that much, and those from the blank were mostly more negative than the measured ones.", "threshold_shift_of_all_cells_V": {"mean": -0.796, "standard_error": 0.071, "cells": 125, "mean_from_the_stack_with_no_layer": -0.527}, "r2SCAN": {"vacuum_step_hafnia_less_silica_eV": 0.108, "slab_gap_eV": 2.386, "highest_filled_state_shares": {"O": 0.96, "Si": 0.0, "Hf": 0.04, "Po": 0.0, "Lu": 0.0}, "lowest_empty_state_shares": {"O": 0.47, "Si": 0.01, "Hf": 0.02, "Po": 0.49, "Lu": 0.01}, "threshold_shift_V": -1.338, "largest_force_left_eV_per_angstrom": 1.095, "dopants": {"Lu": {"effective_coordination_number": 6.19, "oxygen_bond_angstrom": 2.227, "share_of_its_oxygens_on_Si": 0.25, "share_of_its_oxygens_on_Hf": 0.58}, "Po": {"effective_coordination_number": 3.89, "oxygen_bond_angstrom": 2.116, "share_of_its_oxygens_on_Si": 0.18, "share_of_its_oxygens_on_Hf": 0.64}}, "Si_O_Si_bridges": 45, "oxygens_on_one_Si": 6, "O_O_bonds": 0}, "structure_from_the_learned_potentials": {"cell_angstrom": [10.5, 10.5, 29.0], "elements": "O Si O O Si Si O O O O O Si O Si O Si O O Si O O O O Si Si O Si O Si O Si O O O Si Si O O Si O O O Si O Si O Si Si Si O O O Si Si O O O Si O O O O O O O Si O O O O O O O O O Hf Hf O O O O O O O O Hf O O O O O O O Hf O O O O O O Hf Hf O O O O Hf O Hf Hf O O O Hf Hf O O O O Hf O O O Hf O Hf O O O Hf Hf Hf O Hf O Hf O Hf Hf Hf Hf O O Hf O O O O O Po Po O Po O O Lu O O O O Po O Lu Po O Po O", "tags": "10000011001001100010110110111100101010111001000100110000111000100000101021221112222212211222121221111221111112211112122111212222222222111122111111111111111111111111111", "positions_angstrom": [[8.363, 9.479, 9.461], [5.124, 1.172, 6.084], [5.323, 3.706, 8.422], [8.865, 1.651, 5.786], [7.66, 2.62, 6.305], [10.136, 1.412, 6.756], [5.202, 1.061, 12.602], [3.964, 0.474, 10.228], [8.237, 4.099, 6.053], [4.528, 6.225, 8.428], [8.121, 2.906, 16.366], [8.641, 9.618, 7.913], [7.549, 8.554, 5.062], [1.694, 1.869, 12.933], [0.12, 2.173, 12.698], [0.167, 6.698, 8.448], [8.772, 8.165, 7.211], [3.753, 8.69, 8.888], [2.989, 10.048, 9.312], [9.89, 0.076, 7.635], [1.184, 2.724, 9.863], [1.793, 0.252, 12.668], [0.75, 8.021, 7.651], [10.055, 5.408, 10.891], [1.768, 9.228, 12.003], [2.434, 0.303, 7.947], [7.257, 8.78, 10.402], [8.205, 8.118, 11.533], [2.063, 3.783, 10.71], [3.254, 4.322, 9.783], [5.025, 7.752, 8.472], [9.002, 6.321, 5.243], [6.102, 1.874, 10.18], [10.246, 2.674, 7.785], [9.398, 1.323, 11.958], [6.013, 2.256, 8.618], [8.143, 1.346, 12.947], [3.163, 4.462, 7.024], [10.126, 2.83, 9.424], [4.518, 4.809, 12.215], [6.287, 9.875, 11.04], [3.552, 1.296, 5.703], [1.809, 5.321, 6.722], [0.505, 8.223, 12.253], [9.44, 5.14, 6.271], [1.423, 5.681, 8.275], [2.34, 0.419, 6.337], [9.464, 8.78, 12.368], [8.935, 7.883, 5.603], [7.305, 10.165, 7.189], [1.903, 9.479, 10.4], [9.753, 10.263, 11.789], [4.047, 4.688, 8.416], [1.264, 8.144, 6.102], [5.156, 1.198, 7.721], [0.493, 4.634, 6.002], [6.273, 7.788, 9.555], [5.356, 0.687, 11.046], [1.078, 4.929, 11.334], [9.471, 5.82, 7.749], [0.996, 1.225, 5.932], [10.416, 8.448, 5.198], [9.546, 4.28, 9.823], [2.024, 6.709, 5.856], [6.22, 2.295, 5.593], [6.49, 9.203, 6.141], [7.465, 2.416, 7.909], [5.609, 8.139, 6.996], [10.261, 6.798, 10.003], [2.268, 9.375, 5.815], [9.275, 1.831, 10.4], [5.518, 10.246, 5.406], [4.363, 5.342, 23.888], [2.777, 3.707, 19.246], [6.848, 0.091, 22.121], [8.322, 3.592, 23.508], [6.641, 7.115, 19.789], [0.296, 8.879, 20.234], [0.348, 7.913, 17.83], [1.598, 3.588, 22.122], [4.365, 8.84, 23.885], [6.845, 3.593, 22.125], [9.57, 3.6, 21.92], [4.366, 1.841, 23.885], [4.444, 5.204, 17.93], [5.733, 5.342, 22.415], [4.323, 0.094, 21.928], [0.202, 0.198, 18.013], [5.343, 1.853, 20.238], [1.598, 7.088, 22.124], [1.923, 1.836, 23.935], [9.618, 1.844, 23.874], [5.7, 5.413, 20.298], [0.484, 5.339, 22.407], [5.697, 8.905, 20.314], [7.177, 8.843, 23.936], [1.922, 5.336, 23.937], [9.588, 2.938, 18.396], [5.593, 1.858, 15.181], [2.331, 6.024, 16.46], [9.746, 0.116, 19.822], [0.487, 8.838, 22.405], [4.319, 7.094, 21.93], [2.854, 0.193, 18.931], [8.136, 0.568, 18.777], [10.482, 5.364, 17.961], [4.826, 3.738, 19.441], [0.44, 5.369, 20.321], [6.855, 0.599, 14.269], [0.488, 1.838, 22.404], [7.178, 1.841, 23.935], [7.549, 0.367, 16.145], [6.262, 9.219, 14.281], [4.608, 0.068, 19.733], [0.851, 3.587, 19.4], [1.923, 8.84, 23.936], [6.712, 3.589, 18.413], [6.847, 7.091, 22.126], [1.6, 0.089, 22.119], [7.341, 9.458, 17.8], [6.687, 3.701, 13.196], [8.251, 8.33, 16.454], [9.616, 5.344, 23.881], [6.388, 1.934, 17.152], [9.618, 8.84, 23.876], [8.324, 7.09, 23.509], [4.318, 3.597, 21.93], [9.57, 7.092, 21.92], [7.176, 5.341, 23.938], [3.068, 3.587, 23.514], [8.324, 0.09, 23.506], [5.735, 1.841, 22.414], [9.573, 0.092, 21.92], [3.07, 0.088, 23.511], [4.545, 2.574, 17.618], [8.4, 4.471, 17.718], [0.39, 1.78, 20.288], [4.144, 7.028, 17.283], [3.07, 7.088, 23.514], [5.736, 8.842, 22.413], [1.945, 9.409, 17.771], [8.322, 8.476, 19.416], [5.274, 6.841, 15.441], [9.982, 7.04, 19.597], [8.736, 5.659, 16.112], [2.518, 2.043, 14.305], [5.648, 0.093, 17.963], [1.498, 10.305, 15.794], [8.942, 5.513, 12.043], [6.742, 5.028, 11.777], [7.425, 7.561, 14.774], [8.251, 5.947, 19.239], [10.099, 1.776, 16.718], [3.918, 4.486, 14.835], [9.034, 8.717, 13.91], [3.126, 3.897, 16.8], [3.368, 8.775, 16.25], [6.011, 7.695, 17.994], [1.248, 2.912, 17.222], [6.12, 6.669, 12.878], [3.174, 10.119, 14.7], [3.082, 7.999, 18.609], [4.588, 2.976, 13.49], [0.256, 6.529, 16.306], [2.622, 2.835, 11.947], [4.17, 6.242, 13.762], [2.943, 8.648, 13.009]]}, "structure_after_r2SCAN": {"cell_angstrom": [10.5, 10.5, 29.0], "elements": "O Si O O Si Si O O O O O Si O Si O Si O O Si O O O O Si Si O Si O Si O Si O O O Si Si O O Si O O O Si O Si O Si Si Si O O O Si Si O O O Si O O O O O O O Si O O O O O O O O O Hf Hf O O O O O O O O Hf O O O O O O O Hf O O O O O O Hf Hf O O O O Hf O Hf Hf O O O Hf Hf O O O O Hf O O O Hf O Hf O O O Hf Hf Hf O Hf O Hf O Hf Hf Hf Hf O O Hf O O O O O Po Po O Po O O Lu O O O O Po O Lu Po O Po O", "tags": "10000011001001100010110110111100101010111001000100110000111000100000101021221112222212211222121221111221111112211112122111212222222222111122111111111111111111111111111", "positions_angstrom": [[8.322, 9.517, 9.464], [5.124, 1.172, 6.084], [5.323, 3.706, 8.422], [8.865, 1.651, 5.786], [7.66, 2.62, 6.305], [10.136, 1.412, 6.756], [5.048, 1.394, 12.549], [3.913, 0.496, 10.235], [8.237, 4.099, 6.053], [4.528, 6.225, 8.428], [8.113, 3.94, 16.37], [8.641, 9.618, 7.913], [7.549, 8.554, 5.062], [1.639, 1.837, 12.866], [0.087, 2.212, 12.653], [0.167, 6.698, 8.448], [8.772, 8.165, 7.211], [3.753, 8.69, 8.888], [2.984, 10.054, 9.287], [9.89, 0.076, 7.635], [1.225, 2.785, 9.829], [1.725, 0.273, 12.48], [0.75, 8.021, 7.651], [10.033, 5.425, 10.907], [1.71, 9.264, 11.815], [2.434, 0.303, 7.947], [7.181, 8.885, 10.422], [8.088, 8.179, 11.555], [2.056, 3.85, 10.7], [3.271, 4.352, 9.794], [5.025, 7.752, 8.472], [9.002, 6.321, 5.243], [6.1, 1.901, 10.17], [10.246, 2.674, 7.785], [9.33, 1.43, 11.901], [6.013, 2.256, 8.618], [8.026, 1.868, 12.64], [3.163, 4.462, 7.024], [10.163, 2.836, 9.41], [4.616, 4.957, 12.096], [6.214, 9.98, 11.087], [3.552, 1.296, 5.703], [1.809, 5.321, 6.722], [0.411, 8.321, 12.098], [9.44, 5.14, 6.271], [1.423, 5.681, 8.275], [2.34, 0.419, 6.337], [9.364, 8.78, 12.392], [8.935, 7.883, 5.603], [7.305, 10.165, 7.189], [1.768, 9.528, 10.217], [9.47, 10.346, 12.069], [4.047, 4.688, 8.416], [1.264, 8.144, 6.102], [5.156, 1.198, 7.721], [0.493, 4.634, 6.002], [6.224, 7.854, 9.59], [5.281, 0.807, 11.083], [1.087, 5.005, 11.312], [9.471, 5.82, 7.749], [0.996, 1.225, 5.932], [10.416, 8.448, 5.198], [9.526, 4.245, 9.878], [2.024, 6.709, 5.856], [6.22, 2.295, 5.593], [6.49, 9.203, 6.141], [7.465, 2.416, 7.909], [5.609, 8.139, 6.996], [10.217, 6.797, 9.985], [2.268, 9.375, 5.815], [9.405, 1.703, 10.286], [5.518, 10.246, 5.406], [4.46, 6.495, 23.8], [2.788, 4.908, 19.118], [6.945, 1.243, 22.032], [8.42, 4.744, 23.419], [6.619, 8.235, 19.661], [0.433, 9.988, 20.135], [0.309, 8.85, 17.857], [1.695, 4.74, 22.033], [4.463, 9.992, 23.796], [6.942, 4.745, 22.037], [9.667, 4.752, 21.832], [4.463, 2.994, 23.797], [4.594, 6.163, 17.678], [5.83, 6.495, 22.327], [4.42, 1.246, 21.84], [0.464, 1.165, 17.918], [5.411, 3.007, 20.191], [1.695, 8.24, 22.036], [2.021, 2.988, 23.847], [9.715, 2.996, 23.785], [5.719, 6.544, 20.176], [0.582, 6.491, 22.318], [5.743, 10.008, 20.212], [7.274, 9.995, 23.848], [2.02, 6.488, 23.848], [9.516, 4.018, 18.526], [5.352, 2.46, 15.229], [2.321, 6.979, 16.321], [9.986, 1.233, 19.736], [0.585, 9.99, 22.316], [4.416, 8.246, 21.841], [2.954, 0.997, 19.057], [8.53, 1.656, 18.397], [10.455, 6.198, 17.73], [4.849, 4.836, 19.402], [0.484, 6.531, 20.207], [6.797, 1.476, 14.163], [0.585, 2.99, 22.316], [7.276, 2.993, 23.847], [7.591, 1.422, 15.981], [6.512, 10.049, 14.209], [4.718, 1.195, 19.709], [0.847, 4.748, 19.303], [2.021, 9.992, 23.847], [6.655, 4.58, 18.352], [6.944, 8.243, 22.037], [1.698, 1.241, 22.03], [7.525, 10.533, 17.632], [6.528, 3.83, 13.456], [8.429, 9.391, 16.284], [9.713, 6.496, 23.793], [6.297, 2.951, 17.004], [9.715, 9.992, 23.788], [8.421, 8.242, 23.42], [4.415, 4.749, 21.842], [9.668, 8.245, 21.831], [7.273, 6.493, 23.85], [3.166, 4.74, 23.426], [8.421, 1.242, 23.417], [5.832, 2.993, 22.325], [9.671, 1.244, 21.831], [3.167, 1.24, 23.423], [4.485, 3.518, 17.619], [8.342, 5.518, 17.744], [0.558, 2.884, 20.187], [4.113, 7.971, 17.186], [3.167, 8.24, 23.426], [5.833, 9.994, 22.325], [2.016, 10.248, 17.894], [8.342, 9.628, 19.34], [4.534, 8.09, 15.041], [9.949, 8.174, 19.639], [8.473, 6.704, 16.156], [2.449, 1.939, 14.274], [5.898, 1.191, 18.007], [1.474, 9.839, 15.525], [8.985, 5.56, 12.101], [6.714, 5.132, 12.01], [7.336, 8.284, 15.012], [8.267, 7.067, 19.199], [9.904, 2.753, 16.891], [3.779, 5.041, 14.759], [9.106, 8.35, 13.934], [3.037, 4.822, 16.816], [3.794, 10.192, 16.663], [6.077, 8.688, 17.79], [1.163, 3.858, 17.187], [6.199, 6.689, 13.212], [3.251, 10.221, 14.662], [2.896, 8.622, 18.53], [4.295, 3.3, 13.556], [0.302, 7.592, 16.268], [2.544, 2.928, 11.988], [4.071, 6.685, 13.519], [2.98, 8.64, 12.586]]}, "run_times": ["melt and quench of 2 cells with the learned potential PET-MAD, 64 runs (167 atoms): 2,198 to 5,566 s each on 4 vCPUs (AMD EPYC, Intel Xeon).", "r²SCAN relaxation, 126 runs (167 atoms): 464 to 2,508 s each on 16 vCPUs (AMD EPYC, Intel Xeon).", "HSE06 single point, 4 runs (167 atoms): 649 to 1,400 s each on 16 vCPUs (AMD EPYC, Intel Xeon)."]}